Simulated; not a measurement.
{"formula": "PrYCl3", "space_group": "C2/m", "property": "refractive index and optical absorption", "method": {"name": "r²SCAN+rVV10 by independent particles, moved to HSE06's gap, without excitons, local fields, phonons or spin–orbit coupling", "program": "our DFT code", "known_error": "We have no test with 4f electrons held in the core, and in our tests on 54 other crystals with direct gaps over 1.2 eV, it missed the refractive index measured below the gap by 3% on average."}, "notes": ["The 4f electrons of Pr are held in the core, so every transition from or to them is missing, and the real crystal can absorb light below these onsets.", "The onsets share the error of HSE06's gap. In our tests on six semiconductors with 4f electrons in the core, HSE06's gap was narrower than the measured one, mostly an edge of absorption, by 0.35 eV on average and by up to 0.6.", "Coordinates of k are in the reciprocal axes of the conventional cell.", "The remaining notes are on the crystal's structure and ground state.", "Pr is calculated as trivalent, with its 4f electrons held in the core, so their moment and levels are left out. Its PAW file is pslibrary's, regenerated with an added f projector that was set by agreement with VASP."], "caution": "The crystal's structure or ground state is in some doubt; see the notes after the results.", "structure": {"cell": {"a": 15.178, "b": 3.9, "c": 10.393, "beta": 117.16}, "sites": [["Pr", "4i", 0.1395, 0, 0.2947], ["Y", "4i", 0.4092, 0, 0.0515], ["Cl", "4i", 0.0573, 0, 0.7457], ["Cl", "4i", 0.2288, 0, 0.1107], ["Cl", "4i", 0.3486, 0, 0.4859]], "relaxed_in": "r²SCAN+rVV10", "starting_structure": "a calculated one from the Alexandria database"}, "values": {"refractive_index_at_long_wavelengths": 2.79, "electronic_permittivity": 7.76, "refractive_index_at_589_nm": 2.06, "refractive_index_at_589_nm_by_polarisation": {"along b": 2.0, "at 17° from a": 1.74, "at 45° from c": 2.86}, "birefringence_at_long_wavelengths": 0.395, "birefringence_at_589_nm": 1.121, "abbe_number": null, "onset_of_direct_absorption_at_1_per_μm_eV": 1.2, "onset_above_band_gap_eV": 0.13, "onset_of_direct_absorption_at_10_per_μm_eV": 1.37, "direct_absorption_at_589_nm_per_μm": 30, "efficiency_of_an_ideal_solar_cell_0.5_μm_thick_by_direct_absorption_percent": 28.6}, "ground_state": {"method": "r²SCAN+rVV10", "program": "our DFT code", "energy_above_hull_meV_per_atom": 4, "magnetic_order_without_4f_moments": "none"}, "notes_on_the_results": {"notes": ["Every transition is moved up by 0.40 eV, which makes the least direct gap 1.17 eV, as in HSE06. The band gap in HSE06 is 1.07 eV, and without phonons nothing is absorbed between the two.", "The transition across r²SCAN+rVV10's least direct gap, at a point near k = (0, 0.33, 0), is weak: its Kane energy 2|p|²/m is 0.05 eV, as a mean over polarisations. No transition at that point up to 3.0 eV higher has a mean Kane energy of 1 eV.", "Some polarisation reaches 1 per μm at 1.17 eV, and at 1.30 eV all of them do, a spread of 0.14 eV. The first polarisation lies at 7° from a and the last nearly perpendicular to the ab plane, 78° apart.", "Up to 8 eV, the mean ε₂, smoothed by 0.1 eV, has peaks of 8.0 at 1.5 eV, 9.2 at 1.9 eV and 3.1 at 5.0 eV.", "Light of 589 nm lies above the direct gap, so the index there is the real part of a complex one, which we haven't tested and which can change fast with the wavelength. The mean index doesn't rise from 656 nm to 486, where it is 2.62 and 2.25, so it has no Abbe number.", "Sunlight (AM1.5G) offers 44.9 mA/cm² above the band gap of 1.07 eV, of which a film 500 nm thick on a mirror, with no reflection at its front, absorbs 40.0 by direct transitions. With only the radiative loss of a perfect absorber with that gap, a film's efficiency would be 28.6%.", "The remaining notes are on the crystal's structure and ground state.", "At its size, the gap in r²SCAN+rVV10 is typically 20 to 40% too narrow, by our tests, and can be under half the real one."]}, "run_times": {"this_property": ["Our DFT code, HSE06 single point with band energies (10 atoms, 81 k-points, bands at 9 k-points): 5.3 min on 16 vCPUs (Intel Xeon).", "Our DFT code, r²SCAN+rVV10 single point with independent-particle optics (10 atoms, 120 k-points, 60-point k-mesh for the optics, 113 bands, k·p interpolation between the k-points): 67 s on 4 vCPUs (Intel Xeon).", "Our DFT code, r²SCAN+rVV10 single point with independent-particle optics (10 atoms, 120 k-points, 1 k-point for the optics, 36 empty bands): 44 s on 4 vCPUs (Intel Xeon).", "Together these used 92 vCPU-minutes."]}}